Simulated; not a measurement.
{"formula": "CdO", "space_group": "Fm-3m", "property": "relaxed structure and ground state", "method": {"name": "BEEF-vdW", "program": "VASP 6.6.1", "in_general": "The crystal is relaxed with density functional theory in VASP, a plane-wave PAW code, using BEEF-vdW, a nonlocal van der Waals functional that was trained on molecules, solids and surfaces, with spin. DFT starts from a learned potential's guess (PET-MAD or PET-OMat) where that lies near the starting structure, and from the starting structure too where the guess goes far. A few collinear magnetic orders are tried wherever a moment survives, and the relaxation keeps the starting symmetry unless such an order lowers it. All this is at 0 K, for perfectly ordered crystals, without zero-point energy, spin–orbit coupling or a Hubbard U. VASP gives the energies, forces and stresses, and our own optimiser moves the atoms and the cell, with the stress corrected for the finite cutoff."}, "values": {"volume_Å3_per_atom": 13.77, "density_g_per_cm3": 7.74, "formation_energy_eV_per_atom": -1.066, "band_gap_eV": 0.0, "magnetic_order": "none"}, "structure": {"cell": {"a": 4.794}, "sites": [["Cd", "4a", 0, 0, 0], ["O", "4b", 0.5, 0.5, 0.5]], "relaxed_in": "BEEF-vdW", "starting_structure": "a measured one from the Crystallography Open Database", "before_relaxation": {"space_group": "Fm-3m", "cell": {"a": 4.696}, "sites": [["Cd", "4a", 0, 0, 0], ["O", "4b", 0.5, 0.5, 0.5]]}}, "measured": ["Measured at an unlisted temperature: a = 4.696 Å (Zhang, Physics and Chemistry of Minerals, 1999; COD 9006671). The relaxed volume is 6.4% larger."], "notes_on_the_results": {"notes": ["Relaxed CdO: space group Fm-3m, 2 atoms in the primitive cell, 13.77 Å³ per atom, 7.74 g/cm³", "Neighbours: Cd has 6 O at 2.40 Å [CdO₆ octahedron]. O has 6 Cd at 2.40 Å. The shortest Cd–Cd distance is 3.39 Å.", "Formation energy: −1.066 eV per atom, from hcp Cd (space group P6_3/mmc) and O₂ molecules.", "Magnetism: no moments. No lower state came from starting with parallel spins.", "Band gap (BEEF-vdW): none, as the valence and conduction bands overlap, by at least 0.36 eV. The density of states at the Fermi level, averaged over about 0.1 eV, is 0.04 per eV per atom."]}, "run_times": {"this_calculation": ["VASP, BEEF-vdW single point, 3 runs (2 atoms, light settings): from 11 s (8×8×8 k-mesh) to 16 s (8×8×8 k-mesh, spin-polarised) on 16 vCPUs (AMD EPYC), summing to 41 s.", "The learned potential PET-OMat, finite-difference Hessian to precondition DFT's relaxation, 2 runs (2 atoms): 8 to 9 s each on 4 vCPUs (AMD EPYC).", "VASP, BEEF-vdW relaxation, 2 runs (2 atoms, 3 steps): 26 s (12×12×12 k-mesh) and 52 s (16×16×16 k-mesh) on 16 vCPUs (AMD EPYC).", "VASP, BEEF-vdW single point with band energies (2 atoms, 12×12×12 k-mesh, bands at 534 k-points): 45 s on 16 vCPUs (AMD EPYC).", "Together these used 45 vCPU-minutes."]}}